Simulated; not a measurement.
{"formula": "Fr2Li3GaO4", "space_group": "Ibam", "property": "electric field gradients and quadrupole couplings", "method": {"name": "r²SCAN", "program": "dft", "known_error": "In our tests on 74 crystals, 83 quadrupole couplings of various elements lay typically 10% from the measured ones, and within 25% four times in five, though small ones can be far off."}, "notes": ["The gradients are for atoms at rest. Vzz is the tensor's principal value of largest size. A coupling is the size of eQVzz/h, for the isotope's tabulated quadrupole moment Q (Stone, IAEA, INDC(NDS)-0833, 2021). A site's number counts its element's sites in the structure's order.", "We haven't compared a gradient at Fr with measurement, so the known error doesn't cover it.", "The values leave out spin–orbit coupling.", "The remaining notes are on the crystal's structure and ground state.", "Nearly all the compounds of Fr from which the hull is built are copies of like elements' compounds, so a missing competing phase is likelier than usual.", "The gap in r²SCAN is typically 20 to 30% too narrow, by our tests."], "values": {"sites": {"Fr": {"Vzz_1e21_V_per_m2": -10.6, "asymmetry": 0.11}, "Li1": {"Vzz_1e21_V_per_m2": 0.139, "asymmetry": 0.16, "isotope": "7Li", "quadrupole_coupling_size_MHz": 0.135, "highest_NQR_line_MHz": 0.068}, "Li2": {"Vzz_1e21_V_per_m2": 0.21, "asymmetry": 0.1, "isotope": "7Li", "quadrupole_coupling_size_MHz": 0.204, "highest_NQR_line_MHz": 0.102}, "Ga": {"Vzz_1e21_V_per_m2": 7.95, "asymmetry": 0.01, "Vzz_axis": "along c", "isotope": "69Ga", "quadrupole_coupling_size_MHz": 32.9, "highest_NQR_line_MHz": 16.4}, "O": {"Vzz_1e21_V_per_m2": 5.9, "asymmetry": 0.21, "isotope": "17O", "quadrupole_coupling_size_MHz": 3.65, "highest_NQR_line_MHz": 1.09}}}, "structure": {"cell": {"a": 5.1, "b": 10.149, "c": 12.049}, "sites": [["Fr", "8j", 0.2419, 0.1267, 0], ["Li", "4a", 0, 0, 0.25], ["Li", "8g", 0, 0.2409, 0.25], ["Ga", "4b", 0.5, 0, 0.25], ["O", "16k", 0.2317, 0.3829, 0.1794]], "relaxed_in": "r²SCAN", "starting_structure": "a guess, made by putting other elements into another crystal's structure, with its cell estimated from like compounds, by learned potentials and a fit to DFT's volumes"}, "ground_state": {"method": "r²SCAN", "program": "dft", "energy_above_hull_meV_per_atom": 0, "magnetic_order": "none"}, "notes_on_the_results": {"notes": ["By Löwdin's projections, Ga's p orbital along the axis of Vzz holds 0.52 electrons, and the two across it 0.51 each on average. These counts move charge from anions to cations, so they compare only between sites with like neighbours, and to about 0.03 electron. In our tests an imbalance of under 0.2 electron followed the gradient poorly."]}, "run_times": {"this_property": ["r²SCAN single point with electric field gradients (20 atoms, 135 k-points): 38 s on 4 vCPUs (Intel Xeon).", "r²SCAN single point (20 atoms, 135 k-points): 54 s on 4 vCPUs (Intel Xeon).", "Together these used 6.1 vCPU-minutes."]}}